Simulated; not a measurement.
{"formula": "Cu6TaNbSe8", "space_group": "F-43m", "property": "point defect", "of": {"defect": "Ti on Nb's site"}, "method": {"name": "HSE06 supercell at one k-point, with the atoms held where r²SCAN left them after a search in PBEsol, and corrected for its size", "program": "VASP 6.6.1, with our DFT code for the band gap and the permittivities, and pydefect 0.10.1 for the correction"}, "notes": ["Where Ti has a partly filled d or f shell, its levels are less sure, since its structures and spins come from semilocal functionals, and a hybrid too can misplace such a shell.", "Only the nearest neighbours are listed, so longer bonds may be left out.", "The remaining notes are on the crystal's structure and ground state.", "r²SCAN puts Cu's and Ag's filled d levels too high, so such a compound's gap is typically 0.6 to 1.1 eV too narrow, and can close."], "caution": "Some of these results are doubtful; see the notes after them.", "structure": {"cell": {"a": 11.33}, "sites": [["Cu", "24f", 0.2503, 0, 0], ["Ta", "4a", 0, 0, 0], ["Nb", "4b", 0.5, 0.5, 0.5], ["Se", "16e", 0.1245, 0.1245, 0.1245], ["Se", "16e", 0.6247, 0.6247, 0.6247]], "relaxed_in": "r²SCAN", "starting_structure": "a calculated one from the Materials Project"}, "values": {"host_band_gap_eV": 2.3, "stable_charges": [0, -1], "transition_levels": [{"charges": "0/-1", "above_valence_band_eV": null, "below_conduction_band_eV": null}]}, "ground_state": {"method": "r²SCAN", "program": "our DFT code", "energy_above_hull_meV_per_atom": 0, "magnetic_order": "none"}, "notes_on_the_results": {"notes": ["Charges from +3 to −1 were calculated, in a supercell of 64 atoms whose images lie 11.3 Å apart. There, at one mean-value k-point, away from Γ, VASP relaxed 15 defect structures with PBEsol, and then, with r²SCAN, the best at each charge that the defect held. A relaxation stops, often at its first step in the second functional, once it is predicted to gain under 4 meV more in the first or 8 meV in the second, and that gain is counted. One that runs out of steps may have up to 50 meV left. The size correction (after Kumagai and Oba) uses a static permittivity of 7.0.", "VASP then ran HSE06 on three of the defect's structures and on the perfect cell, with the atoms held. Those are the states that were stable in r²SCAN or might become so, with any other spin that lay lowest in PBEsol but that neither of the two could hold, and the hybrid hasn't tested any other charge. The valence-band top is the perfect cell's highest level, moved by r²SCAN's step from its k-point to the true top, and the gap of 2.3 eV is HSE06's by our DFT code. These values leave out spin–orbit coupling, which narrows the ground state's gap by 0.02 eV.", "A carrier that is widely spread in r²SCAN isn't shown to be localised in the hybrid. In so small a cell its exchange with itself and the size correction then make its level too deep, so that isn't settled. In our tests such acceptors came out 0.15 to 0.35 eV deeper than measured.", "As the Fermi level rises through the gap, the defect's charge goes from 0 to −1. (0/−1) isn't settled, and came out 0.37 eV above the valence-band top and 1.93 eV below the conduction-band bottom. No positive state was found to be stable in the gap (though the crossing (+1/0) lies only 0.18 eV inside the valence band).", "Counting from the valence-band top, the study from r²SCAN's energies, in the same gap, has (0/−1) at 0.19 eV. Not all of that study's levels are settled.", "At a charge of −1, it has 4 Se at 2.43 Å and 6 Cu at 2.82 Å, where Nb had 4 Se at 2.45 Å and 6 Cu at 2.83 Å. At a charge of 0, with one unpaired electron and 54% of the atoms' spin on three Se, three Cu and one Ti, it has 4 Se at 2.41 Å and 6 Cu at 2.81 to 2.84 Å, where Nb had 4 Se at 2.45 Å and 6 Cu at 2.83 Å."], "on_the_method": {"known_error": "Only two deep acceptors' levels were checked, which were 0.06 and 0.13 eV deeper than measured."}}, "run_times": {"this_property": ["Our DFT code, r²SCAN single point (16 atoms, 3×3×3 k-mesh): 14 s on 4 vCPUs (AMD EPYC).", "Our DFT code, HSE06 single point with band energies (16 atoms, 3×3×3 k-mesh, bands at 1 k-point): 56 s on 16 vCPUs (AMD EPYC).", "Our DFT code, r²SCAN single point with band energies (16 atoms, 4×4×4 k-mesh, bands at 4 k-points): 25 s on 4 vCPUs (AMD EPYC).", "Our DFT code, r²SCAN DFPT Γ-point phonons, permittivity and Born charges with their ground state (16 atoms, 4×4×4 k-mesh, further k-points of its own for the field's response): 63 s on 16 vCPUs (AMD EPYC).", "pydefect, finite-size charge corrections, 25 runs: 2 to 4 s each on 4 vCPUs, summing to 61 s.", "Its runs, timed or not, include those on the perfect crystal, and the semilocal search for the defect's structures."]}}